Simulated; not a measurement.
{"formula": "CuAlO2", "space_group": "P6_3/mmc", "property": "point defect", "of": {"defect": "Cr on Cu's site"}, "method": {"name": "r²SCAN supercell at one k-point, searched from several starting structures in PBEsol, corrected for its size, and set against HSE06's band edges", "program": "VASP 6.6.1, with our DFT code for the band edges and the permittivity, and pydefect 0.10.1 for the correction", "known_error": "Twenty-nine levels of Ti to Cu, nearly all in tetrahedral semiconductors, were 0.2 eV from measured ones on average, but both in gaps of over 3.5 eV were 0.8 too high; formation energies were 0.5 eV off for Schottky and Frenkel pairs, nearly all in halides, and a like calculation of neutral oxygen vacancies was 0.8 eV off."}, "notes": ["Charges from +3 to −1 were calculated, in a supercell of 96 atoms whose images lie 9.9 Å apart. There, at one mean-value k-point, away from Γ, VASP relaxed 27 defect structures with PBEsol, and then, with r²SCAN, the best at each charge that the defect held. A relaxation stops, often at its first step in the second functional, once it is predicted to gain under 4 meV more in the first or 8 meV in the second, and that gain is counted. One that runs out of steps may have up to 50 meV left. The size correction (after Kumagai and Oba) uses a static permittivity of 6.7 to 10.2 by axis.", "O₂ is taken as no richer than at 1000 K and 1 bar, and all else is at 0 K.", "The remaining notes are on the crystal's structure and ground state.", "r²SCAN puts Cu's and Ag's filled d levels too high, so such a compound's gap is typically 0.8 to 1.5 eV too narrow, and can close."], "caution": "Some of these results are doubtful; see the notes after them.", "structure": {"cell": {"a": 2.845, "c": 11.295}, "sites": [["Cu", "2c", "1/3", "2/3", 0.25], ["Al", "2a", 0, 0, 0], ["O", "4f", "1/3", "2/3", 0.0853]], "relaxed_in": "r²SCAN", "starting_structure": "a measured one from the Crystallography Open Database"}, "values": {"host_band_gap_eV": 3.49, "stable_charges": [1, 0, -1], "transition_levels": [{"charges": "+1/0", "above_valence_band_eV": 1.44, "below_conduction_band_eV": 2.05}, {"charges": "0/-1", "above_valence_band_eV": 3.17, "below_conduction_band_eV": 0.32}], "formation_energy_with_fermi_level_at_valence_band_top_eV": {"+1": 1.99, "0": 3.43, "-1": 6.6}, "formation_energy_with_fermi_level_in_mid_gap_eV": 3.43, "growth_for_these_energies": {"favours_the_defect": "most", "chemical_potentials_from_elements_at_0_K_eV": {"Cr": -3.54, "Cu": 0.0}, "in_equilibrium_with": ["elemental Cu", "solid Al₂O₃ from the Materials Project", "solid CuCrO₂ from the Materials Project"]}, "unpaired_electrons": {"+1": 4, "0": 5, "-1": 4}, "capture_of_a_carrier": {"charge_before": 1, "captures": "electron", "zero_phonon_line_eV": 2.05, "relaxation_energy_eV": 0.24, "mean_phonon_energy_meV": 97, "huang_rhys_factor": 2.5, "classical_barrier_to_nonradiative_capture_eV": 3.36, "emission_peak_if_radiative_eV": 1.81, "emission_width_at_300_K_eV": 0.37}}, "ground_state": {"method": "r²SCAN", "program": "our DFT code", "energy_above_hull_meV_per_atom": 0, "magnetic_order": "none"}, "notes_on_the_results": {"notes": ["Aligned by the mean electrostatic potential, HSE06's valence-band top lies 0.86 eV below r²SCAN's, and its conduction-band bottom 0.35 eV above r²SCAN's, whose gap is 2.28 eV with the supercell's settings. Unless it is said below, a deep level stays put while those edges move, so its depth changes by that edge's shift.", "At a charge of +1, with four unpaired electrons and 96% of the atoms' spin on one Cr, it has 2 O at 1.92 Å, where Cu had 2 O at 1.86 Å. At a charge of 0, with five unpaired electrons and 86% of the atoms' spin on one Cr, it has 2 O at 1.94 Å, where Cu had 2 O at 1.86 Å. At a charge of −1, with four unpaired electrons and 96% of the atoms' spin on one Cr, it has 2 O at 1.95 Å, where Cu had 2 O at 1.86 Å.", "At a charge of +1 the defect can capture an electron from the conduction-band bottom, which frees 2.05 eV. The atoms then move, by 0.4 amu^½ Å in mass-weighted distance, and give 0.24 eV to phonons, so the emission peaks at 1.81 eV. Of that relaxation, 0.15 eV is the correction for the cell's size, mostly for the ions' polarisation beyond it. The motion and its forces are only those within the cell. By the forces that set off that motion, the phonons' mean energy is 97 meV, and so the Huang–Rhys factor is 2.5. That makes the band 0.36 eV wide at half its height in the cold, and 0.37 eV at 300 K. The two states' parabolas cross 3.4 eV up, which is the classical barrier to capture without light. Any error in HSE06's gap passes into these energies. Stiff modes rule the phonons' mean energy, so the Huang–Rhys factor is a lower bound. This isn't the light of a transition within Cr's own d or f shells, which wasn't calculated. In our tests in GaN, this method's emission peaks were 0.15 to 0.9 eV too low.", "At a charge of +3, +1 and −1 at least one starting structure didn't settle, or rearranged the whole cell, and is left out. Where Cr has a partly filled d or f shell, its levels are less sure, since r²SCAN misplaces such a shell.", "With the Fermi level at the valence-band top, the formation energy is 4.23 eV at a charge of +3. By these runs that charge is never stable, and in a larger cell the defect may not keep it.", "The level (0/−1) lies inside r²SCAN's own conduction band, and would leave the gap if it moved with that edge to HSE06's. Only the nearest neighbours are listed, so longer bonds may be left out. HSE06 often makes so wide a gap too narrow, by a few tenths of an eV or, in the widest, by over 2 eV, so levels may lie further from one edge or both than is given, and one just inside the true gap may be missed. The edges' error also passes into the formation energies of charged states, and of those with a shallow or localised carrier."]}, "run_times": {"this_property": ["Our DFT code, r²SCAN single point (8 atoms, 128 k-points): 3 s on 4 vCPUs (AMD EPYC 9R45).", "Our DFT code, HSE06 single point with band energies (8 atoms, 128 k-points, bands at 4 k-points): 19 s on 16 vCPUs (Intel Xeon).", "Our DFT code, r²SCAN single point with band energies (8 atoms, 300 k-points, bands at 4 k-points): 5 s on 4 vCPUs (Intel Xeon 6975P-C).", "Our DFT code, r²SCAN DFPT Γ-point phonons, permittivity and Born charges with their ground state (8 atoms, 300 k-points, further k-points of its own for the field's response): 28 s on 4 vCPUs (AMD EPYC 9R45).", "pydefect, finite-size charge corrections, 23 runs: 2 to 4 s each on 4 vCPUs (AMD EPYC), summing to 62 s.", "Its runs, timed or not, include those on the perfect crystal, and any on an element, but not those behind its hull of competing phases."]}}